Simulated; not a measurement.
{"formula": "Nb5Ga", "space_group": "Cmmm", "property": "surface energy and work function", "of": {"face": "(1 1 0)", "termination": "half a plane of Ga, with Nb at 0.72 Å beneath it as cut"}, "method": {"name": "r²SCAN on a slab", "program": "dft", "known_error": "In our r²SCAN tests, work functions were 0.2 eV too low on average and up to 0.7 (37 faces of 16 crystals), and five elements' mean surface energies within 21% of measurement; compounds' are untested."}, "notes": ["The surface stress is rough: in our test on one face of a metal, it went from 0.8 to 1.9 N/m with the mesh and the thickness.", "The cut leaves half of one plane on each side, and a face that ends in a whole plane can have very different values.", "The cut breaks 32.4 Nb–Nb (2.82 to 3.32 Å) and 24.3 Nb–Ga (2.82 to 3.12 Å) bonds per nm², for the two new faces together.", "The slab is bare and stoichiometric. A learned potential (PET-OMat) chose its cut and starting positions, from which r²SCAN relaxed it. A reconstruction may have been missed, and no other thickness was tried."], "structure": {"cell": {"a": 4.469, "b": 13.619, "c": 3.446}, "sites": [["Nb", "2a", 0, 0, 0], ["Nb", "4i", 0, 0.3315, 0], ["Nb", "4j", 0, 0.1601, 0.5], ["Ga", "2c", 0.5, 0, 0.5]], "relaxed_in": "r²SCAN", "starting_structure": "a calculated one from the Alexandria database", "slab": {"atoms": 48, "thickness_A": 17.0, "surface_cell": {"a": 3.45, "b": 14.33, "gamma": 90.0}}}, "values": {"surface_energy_J_per_m2": 2.31, "work_function_eV": 4.2, "tensile_surface_stress_averaged_over_directions_N_per_m": 2.6, "outer_atoms_move_out_from_slab_middle_A": {"Ga": -0.28}}, "ground_state": {"method": "r²SCAN", "program": "dft", "energy_above_hull_meV_per_atom": 38, "magnetic_order": "none"}, "notes_on_the_results": {"notes": ["Another cut of this face gives 2.33 J/m², as the mean of its two sides."]}, "run_times": {"this_property": ["The learned potential PET-OMat, first guess at the structure, which DFT may not use (6 atoms): 8 s on 4 vCPUs (Intel Xeon).", "The learned potential PET-OMat, screening and relaxations of candidate slabs, 3 runs (at most 112 atoms): from 53 s (1 face) to 3.6 min (13 faces) on 16 vCPUs (AMD EPYC), summing to 5.9 min.", "r²SCAN relaxation in a fixed cell (12 atoms, 99 k-points, cell with vacuum, 5 steps): 48 s on 4 vCPUs (Intel Xeon 6975P-C).", "r²SCAN relaxation in a fixed cell, 3 runs (cell with vacuum, 6 steps): from 41 s (48 atoms, 33 k-points) to 3.2 min (30 atoms, 81 k-points) on 16 vCPUs, summing to 5.0 min.", "r²SCAN single point, 4 runs: from 23 s (6 atoms, 2,080 k-points) to 8.6 min (48 atoms, 64 k-points, cell with vacuum) on 4 vCPUs, summing to 11 min.", "r²SCAN single point, 4 runs: from 8 s (6 atoms, 2,048 k-points) to 2.6 min (30 atoms, 104 k-points, cell with vacuum) on 16 vCPUs, summing to 4.5 min.", "Together these used 4.9 vCPU-hours.", "These runs were for 4 cuts of its faces together."]}}